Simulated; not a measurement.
{"series": "XPS lines: the vacancy at site 64 in a stack of SiO₂ on Si(001) (model 3), and in stacks of the same bonding, by the stack's biaxial strain", "what_changes": "the stack's biaxial strain. The atom with the hole differs too, as each member says", "about": "These values are gathered from the members' own records, and the series may have further members that aren't given here. A pair of members is compared in the methods that have both. The methods disagree on it if two put it in opposite orders, each by more than any stated margin, and it's otherwise too close to tell if one is within that margin. Signs are counted likewise. A percentage is null where the mean size is within the margin. Agreement between methods doesn't show that they're right.", "quantities": [{"quantity": "the change that the defect makes in an atom's Si 2p binding energy, in eV, with the defect in charge 0", "methods_and_checks": ["XPS binding energies by ΔSCF in VASP 6.6.1, with plane waves to 420 eV and PAW potentials, in the screened hybrid HSE06, the meta-GGA r²SCAN and the GGA PBEsol, each self-consistent. A binding energy is the total energy with one core electron taken from one atom, less the ground state's, with the atoms held. The valence electrons relax about the hole. The hole is spherical and has no spin, and the other core electrons are frozen, so there are no multiplets, spin–orbit splittings, satellites or widths. The structures were relaxed beforehand in our DFT code's HSE06. The runs have the one k-point (¼, ¼, ¼). The electron leaves the cell, and the hole's periodic images are removed by this study's own solution of Komsa and Pasquarello's model, with the layers' calculated optical permittivities. That leaves a lone hole at its nearest interface, with the thick layer on each side going on for ever, and with any layer of under 8.5 Å between them as it is. No layer has free carriers. The defect has the lowest form that a search found near its site, from starts that were built by rule or proposed by learned potentials. It's named as it was built, and its bonds show what it became. Only a few of the added and near atoms have a hole. Most near ones were picked for a bond to an added atom or for the largest change of their potential in our DFT code, so they aren't typical. Each charge has the spin that a search for lower electronic states found in our DFT code, and keeps it with the hole. Of the charges that stayed at the defect, those given are up to three that HSE06 has lowest as the Fermi level crosses the gap of Si, with the one at its top, and the neutral one of a bare O vacancy. None under −4 was tried, and those over +4 only for some impurities and added protons. The defect's own images are removed by that model too, with static permittivities, and its cell is lined up with the clean stack at the far atoms. Each binding energy is calculated as a difference from the same line in a gas, and put on an absolute scale by the measured Si 2p at 107.3 eV in SiH₄ (as given in Ozaki, arXiv:1607.05544, 2016). A shift uses no measured value. The valence edge of Si is its bulk's, at the layer's middle in the clean stack, in each functional's own bands, and a crystal's includes spin–orbit coupling. Its distance from this cell's last filled level is our DFT code's, with r²SCAN's for PBEsol. A measurement from the Fermi level is higher by that level's height over the edge. Against measurements, this study's HSE06 values (r²SCAN's at metals) were off on average by 0.32 eV (28.4%) in 55 shifts of atoms at interfaces or defects (with the right sign in 50 of the 51 of 0.3 eV or more), 0.33 eV (12.1%) in 16 shifts between layers (with the right sign in 16 of the 16 of 0.3 eV or more) and 0.42 eV (42% of a typical shift of 1 eV) in 38 lines counted from another element's or from a metal's Fermi level. Our marks are 25% with nine right signs in ten for each of the first two groups, and 0.5 eV for the third. By those, the first misses. Without GeO₂'s values, whose miss led us to change Ge's PAW file, the first group was 0.29 eV (26.6%) off, and the first misses. 49 more measured values have no calculated one. A measured peak's assignment to a bonding is itself often inferred, and some were measured on another shell, as Ga's and Ge's 3d. Of the shifts in the first two groups, Si's 36 were 0.20 eV (10.8%) off. As a test of the frozen core, HSE06's shifts between gas molecules were set against all-electron ΔSCF in PySCF: Si 2p was, on average over 5 shifts, 0.26 eV (12%) too large. Each value is one atom's, in one small model, and atoms of one bonding differ by a few tenths of an eV in a glass. The core is frozen but for the hole."], "members": [{"member": "+1.5%: a vacancy of Si (built at Si64), 7.6 Å into the Si from interface 1: Si55, 2.1 Å from the defect's centre, with bonds to three Si", "HSE06": 0.05, "r²SCAN": -0.06, "PBEsol": -0.04}, {"member": "+1.5%: a vacancy of Si (built at Si64), 7.6 Å into the Si from interface 1: Si56, 2.1 Å from the defect's centre, with bonds to three Si", "HSE06": 0.24, "r²SCAN": 0.16, "PBEsol": 0.17}, {"member": "-1.5%: a vacancy of Si (built at Si64), 7.7 Å into the Si from interface 1: Si57, 3.5 Å from the defect's centre, with bonds to four Si", "HSE06": 0.2, "r²SCAN": 0.15, "PBEsol": 0.13}, {"member": "-1.5%: a vacancy of Si (built at Si64), 7.7 Å into the Si from interface 1: Si71, 2.0 Å from the defect's centre, with bonds to three Si", "HSE06": 0.18, "r²SCAN": 0.09, "PBEsol": 0.08}], "agreement": {"margin": 0.1, "all methods": {"on_each_member's_sign": {"agree": 2, "disagree": 0, "too_close_to_tell": 2}, "on_each_pair's_order": {"agree": 3, "disagree": 0, "too_close_to_tell": 3}}, "r²SCAN against HSE06": {"on_each_member's_sign": {"agree": 2, "disagree": 0, "too_close_to_tell": 2}, "on_each_pair's_order": {"agree": 3, "disagree": 0, "too_close_to_tell": 3}, "mean_difference": -0.0825, "mean_absolute_difference_as_percent_of_the_mean_size": 49.3, "mean_absolute_difference_in_changes_between_members_as_percent_of_their_mean_size": null}, "PBEsol against HSE06": {"on_each_member's_sign": {"agree": 2, "disagree": 0, "too_close_to_tell": 2}, "on_each_pair's_order": {"agree": 3, "disagree": 0, "too_close_to_tell": 3}, "mean_difference": -0.0825, "mean_absolute_difference_as_percent_of_the_mean_size": 49.3, "mean_absolute_difference_in_changes_between_members_as_percent_of_their_mean_size": null}}}, {"quantity": "the change that the defect makes in an atom's Si 2p binding energy, in eV, with the defect in charge −1", "methods_and_checks": ["XPS binding energies by ΔSCF in VASP 6.6.1, with plane waves to 420 eV and PAW potentials, in the screened hybrid HSE06, the meta-GGA r²SCAN and the GGA PBEsol, each self-consistent. A binding energy is the total energy with one core electron taken from one atom, less the ground state's, with the atoms held. The valence electrons relax about the hole. The hole is spherical and has no spin, and the other core electrons are frozen, so there are no multiplets, spin–orbit splittings, satellites or widths. The structures were relaxed beforehand in our DFT code's HSE06. The runs have the one k-point (¼, ¼, ¼). The electron leaves the cell, and the hole's periodic images are removed by this study's own solution of Komsa and Pasquarello's model, with the layers' calculated optical permittivities. That leaves a lone hole at its nearest interface, with the thick layer on each side going on for ever, and with any layer of under 8.5 Å between them as it is. No layer has free carriers. The defect has the lowest form that a search found near its site, from starts that were built by rule or proposed by learned potentials. It's named as it was built, and its bonds show what it became. Only a few of the added and near atoms have a hole. Most near ones were picked for a bond to an added atom or for the largest change of their potential in our DFT code, so they aren't typical. Each charge has the spin that a search for lower electronic states found in our DFT code, and keeps it with the hole. Of the charges that stayed at the defect, those given are up to three that HSE06 has lowest as the Fermi level crosses the gap of Si, with the one at its top, and the neutral one of a bare O vacancy. None under −4 was tried, and those over +4 only for some impurities and added protons. The defect's own images are removed by that model too, with static permittivities, and its cell is lined up with the clean stack at the far atoms. Each binding energy is calculated as a difference from the same line in a gas, and put on an absolute scale by the measured Si 2p at 107.3 eV in SiH₄ (as given in Ozaki, arXiv:1607.05544, 2016). A shift uses no measured value. The valence edge of Si is its bulk's, at the layer's middle in the clean stack, in each functional's own bands, and a crystal's includes spin–orbit coupling. Its distance from this cell's last filled level is our DFT code's, with r²SCAN's for PBEsol. A measurement from the Fermi level is higher by that level's height over the edge. Against measurements, this study's HSE06 values (r²SCAN's at metals) were off on average by 0.32 eV (28.4%) in 55 shifts of atoms at interfaces or defects (with the right sign in 50 of the 51 of 0.3 eV or more), 0.33 eV (12.1%) in 16 shifts between layers (with the right sign in 16 of the 16 of 0.3 eV or more) and 0.42 eV (42% of a typical shift of 1 eV) in 38 lines counted from another element's or from a metal's Fermi level. Our marks are 25% with nine right signs in ten for each of the first two groups, and 0.5 eV for the third. By those, the first misses. Without GeO₂'s values, whose miss led us to change Ge's PAW file, the first group was 0.29 eV (26.6%) off, and the first misses. 49 more measured values have no calculated one. A measured peak's assignment to a bonding is itself often inferred, and some were measured on another shell, as Ga's and Ge's 3d. Of the shifts in the first two groups, Si's 36 were 0.20 eV (10.8%) off. As a test of the frozen core, HSE06's shifts between gas molecules were set against all-electron ΔSCF in PySCF: Si 2p was, on average over 5 shifts, 0.26 eV (12%) too large. Each value is one atom's, in one small model, and atoms of one bonding differ by a few tenths of an eV in a glass. The core is frozen but for the hole."], "members": [{"member": "+1.5%: a vacancy of Si (built at Si64), 7.6 Å into the Si from interface 1: Si56, 1.8 Å from the defect's centre, with bonds to three Si", "note": "With the defect in charge −1, in a cell of twice the area, where it may have relaxed to another form, the potential at these atoms differs by up to 0.32 eV in our DFT code's HSE06. In HSE06 the hole on Si56 in charge −1 moves the unpaired electrons among the defect's atoms, which is counted in its screening, though sudden photoemission need not do that. Going by the potential at this atom in our DFT code's HSE06, a cell of twice the area would add -0.19 eV to its line.", "HSE06": 0.16, "r²SCAN": 0.07, "PBEsol": 0.09}, {"member": "-1.5%: a vacancy of Si (built at Si64), 7.7 Å into the Si from interface 1: Si57, 3.5 Å from the defect's centre, with bonds to three Si", "note": "Going by the potential at this atom in our DFT code's HSE06, a cell of twice the area would add +0.21 eV to its line.", "HSE06": -0.74, "r²SCAN": -0.75, "PBEsol": -0.65}, {"member": "-1.5%: a vacancy of Si (built at Si64), 7.7 Å into the Si from interface 1: Si71, 2.1 Å from the defect's centre, with bonds to four Si", "note": "Going by the potential at this atom in our DFT code's HSE06, a cell of twice the area would add +0.17 eV to its line.", "HSE06": -0.69, "r²SCAN": -0.7, "PBEsol": -0.61}], "agreement": {"margin": 0.1, "all methods": {"on_each_member's_sign": {"agree": 2, "disagree": 0, "too_close_to_tell": 1}, "on_each_pair's_order": {"agree": 2, "disagree": 0, "too_close_to_tell": 1}}, "r²SCAN against HSE06": {"on_each_member's_sign": {"agree": 2, "disagree": 0, "too_close_to_tell": 1}, "on_each_pair's_order": {"agree": 2, "disagree": 0, "too_close_to_tell": 1}, "mean_difference": -0.0367, "mean_absolute_difference_as_percent_of_the_mean_size": 6.9, "mean_absolute_difference_in_changes_between_members_as_percent_of_their_mean_size": 8.9}, "PBEsol against HSE06": {"on_each_member's_sign": {"agree": 2, "disagree": 0, "too_close_to_tell": 1}, "on_each_pair's_order": {"agree": 2, "disagree": 0, "too_close_to_tell": 1}, "mean_difference": 0.0333, "mean_absolute_difference_as_percent_of_the_mean_size": 15.1, "mean_absolute_difference_in_changes_between_members_as_percent_of_their_mean_size": 17.8}}}]}